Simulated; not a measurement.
{"formula": "La6N3S4Br", "space_group": "Pnma", "property": "electric field gradients and quadrupole couplings", "method": {"name": "r²SCAN", "program": "dft", "known_error": "In our tests on 74 crystals, 83 quadrupole couplings of various elements lay typically 10% from the measured ones, and within 25% four times in five, though small ones can be far off."}, "notes": ["The gradients are for atoms at rest. Vzz is the tensor's principal value of largest size. A coupling is the size of eQVzz/h, for the isotope's tabulated quadrupole moment Q (Stone, IAEA, INDC(NDS)-0833, 2021). A site's number counts its element's sites in the structure's order.", "The remaining notes are on the crystal's structure and ground state.", "The gap in r²SCAN is typically 20 to 30% too narrow, by our tests."], "caution": "Some of these results are doubtful; see the notes after them.", "structure": {"cell": {"a": 11.695, "b": 4.112, "c": 27.915}, "sites": [["La", "4c", 0.059, 0.25, 0.0782], ["La", "4c", 0.0588, 0.25, 0.8083], ["La", "4c", 0.0992, 0.25, 0.5364], ["La", "4c", 0.1264, 0.25, 0.2831], ["La", "4c", 0.2512, 0.25, 0.6718], ["La", "4c", 0.2544, 0.25, 0.9369], ["N", "4c", 0.3844, 0.25, 0.7377], ["N", "4c", 0.4017, 0.25, 0.986], ["N", "4c", 0.4348, 0.25, 0.6263], ["S", "4c", 0.2945, 0.25, 0.1026], ["S", "4c", 0.3133, 0.25, 0.3637], ["S", "4c", 0.3551, 0.25, 0.4958], ["S", "4c", 0.3663, 0.25, 0.2362], ["Br", "4c", 0.46, 0.25, 0.8624]], "relaxed_in": "r²SCAN", "starting_structure": "a measured one from the Crystallography Open Database"}, "values": {"sites": {"La1": {"Vzz_1e21_V_per_m2": 9.75, "asymmetry": 0.94, "isotope": "139La", "quadrupole_coupling_size_MHz": 48.6, "highest_NQR_line_MHz": 9.42}, "La2": {"Vzz_1e21_V_per_m2": -14.3, "asymmetry": 0.91, "isotope": "139La", "quadrupole_coupling_size_MHz": 71.0, "highest_NQR_line_MHz": 13.9}, "La3": {"Vzz_1e21_V_per_m2": 15.3, "asymmetry": 0.07, "isotope": "139La", "quadrupole_coupling_size_MHz": 76.3, "highest_NQR_line_MHz": 16.3}, "La4": {"Vzz_1e21_V_per_m2": -13.3, "asymmetry": 0.47, "isotope": "139La", "quadrupole_coupling_size_MHz": 66.5, "highest_NQR_line_MHz": 13.9}, "La5": {"Vzz_1e21_V_per_m2": -12.1, "asymmetry": 0.7, "isotope": "139La", "quadrupole_coupling_size_MHz": 60.4, "highest_NQR_line_MHz": 12.3}, "La6": {"Vzz_1e21_V_per_m2": -15.2, "asymmetry": 0.46, "isotope": "139La", "quadrupole_coupling_size_MHz": 75.9, "highest_NQR_line_MHz": 15.9}, "N1": {"Vzz_1e21_V_per_m2": 0.71, "asymmetry": 0.89, "isotope": "14N", "quadrupole_coupling_size_MHz": 0.353, "highest_NQR_line_MHz": 0.344}, "N2": {"Vzz_1e21_V_per_m2": -1.94, "asymmetry": 0.24, "isotope": "14N", "quadrupole_coupling_size_MHz": 0.958, "highest_NQR_line_MHz": 0.777}, "N3": {"Vzz_1e21_V_per_m2": -1.65, "asymmetry": 0.11, "isotope": "14N", "quadrupole_coupling_size_MHz": 0.814, "highest_NQR_line_MHz": 0.632}, "S1": {"Vzz_1e21_V_per_m2": 1.9, "asymmetry": 0.72, "isotope": "33S", "quadrupole_coupling_size_MHz": 3.18, "highest_NQR_line_MHz": 1.72}, "S2": {"Vzz_1e21_V_per_m2": -1.4, "asymmetry": 0.87, "isotope": "33S", "quadrupole_coupling_size_MHz": 2.35, "highest_NQR_line_MHz": 1.31}, "S3": {"Vzz_1e21_V_per_m2": 0.54, "asymmetry": 0.4, "isotope": "33S", "quadrupole_coupling_size_MHz": 0.903, "highest_NQR_line_MHz": 0.463}, "S4": {"Vzz_1e21_V_per_m2": 2.57, "asymmetry": 0.5, "isotope": "33S", "quadrupole_coupling_size_MHz": 4.32, "highest_NQR_line_MHz": 2.25}, "Br": {"Vzz_1e21_V_per_m2": -4.08, "asymmetry": 0.81, "Vzz_axis": "along b", "isotope": "79Br", "quadrupole_coupling_size_MHz": 30.4, "highest_NQR_line_MHz": 16.8}}}, "ground_state": {"method": "r²SCAN", "program": "dft", "energy_above_hull_meV_per_atom": 0, "magnetic_order": "none"}, "notes_on_the_results": {"notes": ["By Löwdin's projections, Br's p orbital along the axis of Vzz holds 1.83 electrons, and the two across it 1.78 each on average. These counts move charge from anions to cations, so they compare only between sites with like neighbours, and to about 0.03 electron. In our tests an imbalance of under 0.2 electron followed the gradient poorly.", "Where the asymmetry is near 1, Vzz's sign and axis say little."]}, "run_times": {"this_property": ["r²SCAN single point with electric field gradients (56 atoms, 28 k-points): 37 s on 16 vCPUs (AMD EPYC).", "r²SCAN single point (56 atoms, 28 k-points): 90 s on 16 vCPUs (AMD EPYC).", "Together these used 34 vCPU-minutes."]}}